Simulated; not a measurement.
{"formula": "KNbOI4", "space_group": "C2", "property": "electric field gradients and quadrupole couplings", "method": {"name": "r²SCAN+rVV10", "program": "dft", "known_error": "In our tests on 74 crystals, 83 quadrupole couplings of various elements lay typically 10% from the measured ones, and within 25% four times in five, though small ones can be far off."}, "notes": ["The gradients are for atoms at rest. Vzz is the tensor's principal value of largest size. A coupling is the size of eQVzz/h, for the isotope's tabulated quadrupole moment Q (Stone, IAEA, INDC(NDS)-0833, 2021). A site's number counts its element's sites in the structure's order.", "Spin–orbit coupling is left out, which can move the gradients at and beside I. In our tests it moved some heavy elements' by next to nothing, and Bi's in Bi₂Se₃ by over half."], "caution": "The crystal's structure or ground state is in some doubt; see the notes after the results.", "values": {"sites": {"K": {"Vzz_1e21_V_per_m2": 0.7, "asymmetry": 0.46, "isotope": "39K", "quadrupole_coupling_size_MHz": 1.02, "highest_NQR_line_MHz": 0.529}, "Nb": {"Vzz_1e21_V_per_m2": -13.3, "asymmetry": 0.13, "isotope": "93Nb", "quadrupole_coupling_size_MHz": 103, "highest_NQR_line_MHz": 17.2}, "O": {"Vzz_1e21_V_per_m2": -2.01, "asymmetry": 0.21, "isotope": "17O", "quadrupole_coupling_size_MHz": 1.25, "highest_NQR_line_MHz": 0.371}, "I1": {"Vzz_1e21_V_per_m2": 30.3, "asymmetry": 0.5, "Vzz_axis": "towards a neighbouring Nb", "isotope": "127I", "quadrupole_coupling_size_MHz": 504, "highest_NQR_line_MHz": 145}, "I2": {"Vzz_1e21_V_per_m2": 31.8, "asymmetry": 0.41, "Vzz_axis": "towards a neighbouring Nb", "isotope": "127I", "quadrupole_coupling_size_MHz": 529, "highest_NQR_line_MHz": 154}}}, "structure": {"cell": {"a": 14.484, "b": 4.079, "c": 8.121, "beta": 106.6}, "sites": [["K", "2a", 0, 0, 0], ["Nb", "2b", 0, 0.5727, 0.5], ["O", "2b", 0, 0.004, 0.5], ["I", "4c", 0.1411, 0.4973, 0.332], ["I", "4c", 0.1442, 0.4984, 0.8108]], "relaxed_in": "r²SCAN+rVV10", "starting_structure": "a calculated one, made by putting other elements into a structure from the Materials Project or the Crystallography Open Database and relaxing it with the learned potential PET-OMat"}, "ground_state": {"method": "r²SCAN+rVV10", "program": "dft", "energy_above_hull_meV_per_atom": 11, "magnetic_order": "none"}, "notes_on_the_results": {"notes": ["By Löwdin's projections, I1's p orbital along the axis of Vzz holds 1.62 electrons, and the two across it 1.84 each on average; I2's p orbital along the axis of Vzz holds 1.63 electrons, and the two across it 1.85 each on average. These counts move charge from anions to cations, so they compare only between sites with like neighbours, and to about 0.03 electron. In our tests such counts followed large changes of a gradient, but not always those of about 10%.", "The remaining notes are on the crystal's structure and ground state.", "At its size, the gap in r²SCAN+rVV10 is typically 20 to 40% too narrow, by our tests, and can be under half the real one."]}, "run_times": {"this_property": ["r²SCAN+rVV10 single point with electric field gradients (7 atoms, 200 k-points): 55 s on 4 vCPUs (Intel Xeon).", "r²SCAN+rVV10 single point (7 atoms, 200 k-points): 85 s on 4 vCPUs (Intel Xeon).", "Together these used 9.3 vCPU-minutes."]}}